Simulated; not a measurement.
{"formula": "CsFeScF6", "space_group": "C2", "property": "orbital make-up of the electronic states", "method": {"name": "r²SCAN+U (U = 2.5 eV on Fe), with Löwdin's projections of the states", "program": "our DFT code", "known_error": "In our tests on eleven compounds of Cr to Ni, VASP's U, which acts on other orbitals than our DFT code's, gave the d states 1 to 9 points more of the valence edge, in one made the lowest empty state another band's, and moved the d states' centre up by up to 0.4 eV and the anion's p down by up to 0.6 in the five where those were compared, while another choice of orbitals often changes a share by 10 to 60% of itself."}, "notes": ["Our DFT code projects the states on free atoms' orbitals, made orthogonal by Löwdin's method, and our own script averages over energy, so counts and shares are approximate.", "A shell's centre is the mean energy of the middle 80% of its filled states, over all its element's atoms, and its marks are the means around their 10% and 90% points. Its count includes its share of the bonds, so a formally empty shell has one too.", "What a shell has below the lowest energy that is counted, as in the 2s bands of N, O and F, is left out, so its count can be short.", "Energies are from the valence-band top, and states are counted down to −12 eV, or −17 for Cs 5p. A shell may have gaps between its marks, so its centre is a mean and needn't be a level. Weight in a distant band can pull a mark far out, and the centre too.", "The U lowers the filled states of the shell that it acts on and raises the empty ones, so these figures depend on its size.", "The shares of the highest filled and the lowest empty state are means over any states that are degenerate with them. Those within 0.3 eV can differ, since a flatter band nearby can outweigh that state.", "The rest of the states lies in shells that aren't named, such as most elements' outer s, or in no orbital, as between the atoms. Most metals' empty p shells aren't projected on, so their neighbours' counts and shares take in part of that weight.", "The empty d shell of Cs isn't projected on, so the other atoms' shares take in part of that weight.", "The d shell of Sc is wide enough to take in part of the neighbours' states, so its weight in the filled states can be too high.", "These states are calculated without spin–orbit coupling, which would split Cs 5p.", "The remaining notes are on the crystal's structure and ground state.", "In our tests on five chlorides and bromides, the gap in r²SCAN with a U was up to 1.5 eV too narrow. We have tested no fluoride, whose gap may be several eV too narrow.", "r²SCAN+U can choose the wrong magnetic order, or give one to a crystal that really has none.", "With a U, an order of the d orbitals can distort a crystal far more than it really does."], "caution": "The crystal's structure or ground state is in some doubt; see the notes after the results.", "values": {"filled_shells": {"Cs 5p": {"electrons_per_atom": 6.0, "centre_eV": -7.52, "lower_mark_eV": -7.7, "upper_mark_eV": -6.1}, "Fe 3d": {"electrons_per_atom": 6.1, "centre_eV": -3.34, "lower_mark_eV": -6.4, "upper_mark_eV": -0.3}, "Sc 3d": {"electrons_per_atom": 1.0, "centre_eV": -5.63, "lower_mark_eV": -6.5, "upper_mark_eV": -4.5}, "F 2p": {"electrons_per_atom": 5.7, "centre_eV": -5.01, "lower_mark_eV": -6.2, "upper_mark_eV": -4.0}}, "shares_within_0.3_eV_of_the_valence_band_top_percent": {"Fe 3d": 93, "F 2p": 6}, "shares_within_0.3_eV_of_the_conduction_band_bottom_percent": {"Fe 3d": 87, "Sc 3d": 7, "F 2p": 4, "the rest": 3}, "shares_of_the_highest_filled_state_percent": {"Fe 3d": 93, "F 2p": 6}, "shares_of_the_lowest_empty_state_percent": {"Fe 3d": 78, "F 2p": 4, "Sc 3d": 3, "the rest": 15}, "other_spins_edge_below_the_valence_band_top_eV": 1.96, "other_spins_edge_above_the_conduction_band_bottom_eV": 0.07, "top_and_bottom_have_opposite_spins": false}, "structure": {"cell": {"a": 5.521, "b": 9.734, "c": 6.412, "beta": 90.16}, "sites": [["Cs", "2a", 0, 0, 0], ["Fe", "2b", 0, 0.3345, 0.5], ["Sc", "2b", 0, 0.6662, 0.5], ["F", "4c", 0.1056, 0.5024, 0.3252], ["F", "4c", 0.184, 0.7987, 0.3194], ["F", "4c", 0.1928, 0.19, 0.3298]], "relaxed_in": "r²SCAN+U (U = 2.5 eV on Fe)", "starting_structure": "a calculated one from the Alexandria database"}, "ground_state": {"method": "r²SCAN+U", "program": "our DFT code", "energy_above_hull_meV_per_atom": 33, "magnetic_order": "ferromagnetic", "kind_of_order_is_decided_in_this_method": false}, "notes_on_the_results": {"notes": ["The highest energy at which Cs 5p holds most of the states is −7.45 eV, and the next band begins 0.70 eV above that.", "The remaining notes are on the crystal's structure and ground state.", "The crystal's relaxation began in space group P312 with 9 atoms in the primitive cell, and didn't keep that symmetry.", "The magnetic order is undecided, since the lowest states are too close to rank with confidence.", "The electrons with a U may settle in several states, and this is the lowest that a search found in this cell."]}, "run_times": {"this_property": ["Our DFT code, r²SCAN+U single point with density of states (9 atoms, 100 k-points, 1,296-point k-mesh for the density of states, spin-polarised): 1.7 min on 16 vCPUs (Intel Xeon)."]}}